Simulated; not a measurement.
{"formula": "C8H7KO2S", "space_group": "P2_1/c", "property": "band gap", "method": {"name": "HSE06, without phonons or spin–orbit coupling, but for the values that name the coupling", "program": "dft", "known_error": "In our tests on crystals other than halides to which it gave 4 to 6 eV, HSE06 missed 14 measured band gaps by 0.4 eV on average, nearly always too narrow, and 28 edges of absorption by as much, either way."}, "structure": {"cell": {"a": 14.976, "b": 6.944, "c": 8.187, "beta": 99.66}, "sites": [["K", "4e", 0.0609, 0.1117, 0.3023], ["H", "4e", 0.2411, 0.1126, 0.1519], ["H", "4e", 0.2604, 0.6414, 0.42], ["H", "4e", 0.3334, 0.5395, 0.7331], ["H", "4e", 0.3361, 0.2119, 0.2863], ["H", "4e", 0.4288, 0.6117, 0.4808], ["H", "4e", 0.4285, 0.0721, 0.4807], ["H", "4e", 0.5116, 0.504, 0.2582], ["C", "4e", 0.1495, 0.5791, 0.1306], ["C", "4e", 0.2508, 0.5606, 0.1667], ["C", "4e", 0.2933, 0.0852, 0.2587], ["C", "4e", 0.2983, 0.5967, 0.3246], ["C", "4e", 0.2979, 0.0017, 0.5421], ["C", "4e", 0.3923, 0.5782, 0.3583], ["C", "4e", 0.3918, 0.0221, 0.5756], ["C", "4e", 0.4385, 0.5195, 0.2335], ["O", "4e", 0.1034, 0.0613, 0.6615], ["O", "4e", 0.2465, 0.0426, 0.3929], ["S", "4e", 0.1057, 0.7093, 0.5422]], "relaxed_in": "r²SCAN+rVV10", "starting_structure": "a measured one from the Crystallography Open Database"}, "values": {"band_gap_eV": 4.31, "gap_type": "direct", "valence_top_at": "Γ", "conduction_bottom_at": "Γ", "least_direct_gap_eV": 4.31, "band_gap_with_spin_orbit_eV": 4.31}, "ground_state": {"method": "r²SCAN+rVV10", "program": "dft", "energy_above_hull_meV_per_atom": 198, "band_gap_eV": 3.41, "magnetic_order": "none"}, "notes_on_the_results": {"notes": ["Spin–orbit coupling doesn't change the gap in r²SCAN on this structure, and so is taken not to change HSE06's.", "The remaining notes are on the crystal's structure and ground state.", "Its volume ends 6% smaller than in the measured structure from which it began. The calculation leaves out thermal and zero-point expansion."]}, "run_times": {"this_property": ["HSE06 single point with band energies (76 atoms, 9 k-points, bands at 10 k-points): 36 s on 32 vCPUs (AMD EPYC).", "r²SCAN single point, 2 runs (76 atoms): 9 s (12 k-points) and 20 s (48 k-points) on 16 vCPUs (AMD EPYC).", "r²SCAN single point with band energies, 3 runs (76 atoms, 12 k-points): from 14 s (bands at 11 k-points) to 27 s (bands at 44 k-points) on 16 vCPUs, summing to 60 s.", "r²SCAN+SOC single point with band energies (76 atoms, 12 k-points, with a search for the band edges over many further k-points): 27 s on 16 vCPUs (AMD EPYC).", "Together these used 50 vCPU-minutes.", "Of these, the runs added for a study of the band edges with spin–orbit coupling (methods run: r²SCAN, r²SCAN+SOC) used 31 vCPU-minutes.", "A calculation may also rest on runs that weren't added for it."]}}